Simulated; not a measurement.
{"formula": "Ba3OSe2", "space_group": "C2/c", "property": "relaxed structure and formation energy", "method": {"name": "r²SCAN+rVV10", "program": "dft"}, "notes": ["A learned potential took the relaxation's first steps, and DFT finished it. No distortion of lower symmetry was looked for, except any that an order of spins or orbitals brings, so the crystal may be unstable against one.", "The hull is built from a list of measured and predicted phases of these elements, in the same method. Most of those were relaxed by a learned potential and then loosely by DFT, which in a few left the potential's cell as it was.", "A label such as Ba1 counts that element's sites, in the structure's order.", "The formation energy is relative to bcc Ba, O₂ molecules and trigonal Se.", "Our list of phases has no other structure of this formula, so none was compared.", "The gap in r²SCAN+rVV10 is typically 20 to 30% too narrow, by our tests."], "values": {"formation_energy_eV_per_atom": -2.469, "energy_above_hull_meV_per_atom": 71, "cohesive_energy_eV_per_atom": 4.96, "band_gap_eV": 2.98, "gap_is_direct": true, "least_direct_gap_eV": 2.98, "density_g_per_cm3": 5.0, "volume_Å3_per_atom": 32.44, "magnetic_order": "none", "dimensions_of_bonding": 3, "is_polar": false, "nearest_neighbours_Å": {"Ba–O": 2.45, "Ba–Se": 3.28}, "neighbours": {"Ba1": "2 O at 2.52 Å (174° apart) and 4 Se (2 at 3.42 and 2 at 3.54 Å)", "Ba2": "2 O at 2.51 Å (108° apart) and 4 Se (2 at 3.42 and 2 at 3.44 Å) [BaO₂Se₄ octahedron, angles 73 to 108°]", "Ba3": "1 O at 2.49 Å, 5 Se at 3.28 to 3.83 Å and 1 Ba at 3.78 Å [BaOSe₅ octahedron, uneven bonds, angles 68 to 103°]", "Ba4": "1 O at 2.45 Å and 5 Se at 3.28 to 3.67 Å [BaOSe₅ octahedron, uneven bonds, angles 80 to 101°]", "O": "4 Ba at 2.45 to 2.52 Å", "Se1 and Se2": "7 Ba at 3.28 to 3.83 Å"}, "shortest_distances_of_other_pairs_Å": {"Ba–Ba": 3.76}, "lowest_mixture_of_other_formulas": [{"formula": "BaSe", "space_group": "Fm-3m", "share_of_atoms": 0.667, "formation_energy_eV_per_atom": -2.395, "structure_is_from": "the Materials Project"}, {"formula": "BaO", "space_group": "Fm-3m", "share_of_atoms": 0.333, "formation_energy_eV_per_atom": -2.831, "structure_is_from": "the Materials Project"}], "energy_above_that_mixture_meV_per_atom": 71}, "structure": {"cell": {"a": 7.007, "b": 14.212, "c": 15.691, "beta": 94.71}, "sites": [["Ba", "4e", 0, 0.0137, 0.25], ["Ba", "4e", 0, 0.4003, 0.25], ["Ba", "8f", 0.185, 0.3245, 0.8684], ["Ba", "8f", 0.2363, 0.0975, 0.5318], ["O", "8f", 0.2224, 0.4958, 0.8416], ["Se", "8f", 0.2203, 0.2069, 0.3427], ["Se", "8f", 0.241, 0.1019, 0.9273]], "relaxed_in": "r²SCAN+rVV10", "before_relaxation": {"source": "a calculated one from the Alexandria database", "space_group": "C2/c", "cell": {"a": 7.276, "b": 14.361, "c": 15.804, "beta": 94.52}, "sites": [["Ba", "4e", 0, 0.0192, 0.25], ["Ba", "4e", 0, 0.3996, 0.25], ["Ba", "8f", 0.1718, 0.3255, 0.87], ["Ba", "8f", 0.2228, 0.0977, 0.5323], ["O", "8f", 0.2227, 0.4964, 0.8403], ["Se", "8f", 0.2236, 0.2076, 0.3423], ["Se", "8f", 0.2363, 0.1019, 0.9268]]}}, "notes_on_the_results": {"notes": ["Through its 1 to 2 O and 4 to 5 Se, each Ba shares faces with 1 to 4 Ba, edges with 3 to 10 Ba, and corners with 10 to 12 Ba (Ba–Se/O–Ba 101 to 164°).", "The relaxed crystal is itself among the listed phases, one from Alexandria.", "No moments survive from a start with parallel spins.", "The band gap is direct, at a point near k = (0, 0.8, 0). Here k is in the reciprocal axes of the conventional cell."], "on_the_method": {"known_error": "On compounds with a large volume per atom in our tests, it missed measured formation enthalpies by 0.06 eV per atom and volumes by 1.7% on average. Its competing phases and elements may have used any of our builds. Put on one zero, their energies agreed within 0.13 meV per atom in nine of ten, but about one magnetic run in fifty ended in another state."}}, "run_times": {"relaxation_and_ground_state": ["The learned potential PET-MAD, first guess at the structure, which DFT may not use (24 atoms): 14 s on 4 vCPUs (AMD EPYC).", "r²SCAN+rVV10 single point, 2 runs (24 atoms): 16 s (16 k-points, spin-polarised) and 17 s (75 k-points) on 16 vCPUs (AMD EPYC).", "r²SCAN+rVV10 relaxation (24 atoms, 16 k-points, 5 steps): 18 s on 16 vCPUs (AMD EPYC).", "r²SCAN+rVV10 single point with band energies, 3 runs (24 atoms, 16 k-points): from 12 s (bands at 9 k-points) to 24 s (bands at 39 k-points) on 16 vCPUs (AMD EPYC), summing to 49 s.", "Together these used 28 vCPU-minutes."]}}